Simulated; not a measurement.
{"formula": "BaIr2Si2", "space_group": "P2_1/c", "property": "surface energy and work function", "of": {"face": "(1 0 0)", "termination": "Si, with Ir at 0.51 Å beneath it as cut"}, "method": {"name": "r²SCAN on a slab", "program": "dft", "known_error": "In our r²SCAN tests, work functions were 0.2 eV too low on average and up to 0.7 (37 faces of 16 crystals), and five elements' mean surface energies within 21% of measurement; compounds' are untested."}, "notes": ["The surface stress is rough: in our test on one face of a metal, it went from 0.8 to 1.9 N/m with the mesh and the thickness.", "The slab is bare and stoichiometric. A learned potential (PET-OMat) chose its cut and starting positions, from which r²SCAN relaxed it. A reconstruction may have been missed, and no other thickness was tried.", "The values leave out spin–orbit coupling."], "structure": {"cell": {"a": 7.922, "b": 6.726, "c": 7.725, "beta": 91.83}, "sites": [["Ba", "4e", 0.2345, 0.1175, 0.497], ["Ir", "4e", 0.1377, 0.6671, 0.6705], ["Ir", "4e", 0.3788, 0.6046, 0.3858], ["Si", "4e", 0.0736, 0.5801, 0.3718], ["Si", "4e", 0.4366, 0.6489, 0.6864]], "relaxed_in": "r²SCAN", "starting_structure": "a calculated one from the Materials Project", "slab": {"atoms": 40, "thickness_A": 15.8, "surface_cell": {"a": 6.73, "b": 7.73, "gamma": 90.0}}}, "values": {"surface_energy_J_per_m2": 1.35, "work_function_eV": 4.12, "tensile_surface_stress_averaged_over_directions_N_per_m": 0.0, "outer_atoms_move_out_from_slab_middle_A": {"Si": 0.05}}, "ground_state": {"method": "r²SCAN", "program": "dft", "energy_above_hull_meV_per_atom": 0, "magnetic_order": "none"}, "notes_on_the_results": {"notes": ["The cut breaks 15.4 Ba–Si (3.36 to 3.70 Å), 7.7 Ba–Ir (3.50 Å), 7.7 Ir–Si (2.37 Å), 3.8 Ba–Ba (4.04 Å) and 3.8 Si–Si (2.57 Å) bonds per nm², for the two new faces together."]}, "run_times": {"this_property": ["The learned potential PET-OMat, first guess at the structure, which DFT may not use (20 atoms): 8 s on 4 vCPUs (AMD EPYC).", "The learned potential PET-OMat, screening and relaxations of candidate slabs, 3 runs (at most 112 atoms): from 64 s (1 face) to 7.3 min (15 faces) on 16 vCPUs (AMD EPYC), summing to 11 min.", "r²SCAN relaxation in a fixed cell, 3 runs (40 atoms, cell with vacuum, 6 steps): from 50 s to 73 s (both of those: 30 k-points) on 16 vCPUs (AMD EPYC), summing to 3.0 min.", "r²SCAN single point, 6 runs: from 37 s (20 atoms, 567 k-points) to 80 s (40 atoms, 63 k-points, cell with vacuum) on 16 vCPUs (AMD EPYC), summing to 5.3 min.", "Together these used 5.1 vCPU-hours.", "These runs were for 3 cuts of its faces together."]}}